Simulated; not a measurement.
{"fragment": "CH3CH2OH", "formula": "C2H6O", "covered_by": "Cl*, 9 in the cell, or 8.0 a nm²", "face": "Mo(110)", "about": "Part of a network of reactions for the thermal atomic layer deposition of Mo on itself. The slab was cut from the crystal at rev-vdW-DF2's lattice (a = 3.149 Å), and is 6.7 Å thick, with its lowest 50% of atoms held. In rev-vdW-DF2's tests of this slab with Cl, CO and an adatom, a finer k-mesh than the energies' moved an energy of adsorption by up to 0.03 eV (1.5%), a wider cell (where the site was the same) by 0.02 eV (0.8%), and more held layers by 0.02 eV (0.9%), where the percentages are of those energies' mean size. ", "method": "Plane-wave PAW DFT in our DFT code. rev-vdW-DF2 made the structures and vibrations, from starts that learned potentials proposed, and r²SCAN+rVV10, optB88-vdW and RPBE are single points on those structures. optB88-vdW is close kin to rev-vdW-DF2, so their agreement shows little. RPBE has no dispersion, so it binds large fragments too weakly, to the slab and to each other. A star marks what is adsorbed. Energies are electronic, with no zero-point energy unless they say so. PET-MAD ran with D3 dispersion. The slab is Mo64, with its lowest 32 atoms held, in a cell of 1.12 nm² by 25 Å, with a dipole correction. Its k-mesh is 2×2 shifted for structures and 3×3 for energies, which are extrapolated from a Gaussian smearing of 0.2 eV. Each energy had a search for lower electronic states. rev-vdW-DF2's also tested for a magnet, and the other methods have spin only where it found one. In a bond or a structure the slab's atoms are marked (s) and the layer's (l), and z is from the slab's highest atom under the layer alone. Atoms count as bonded within 1.22 times the sum of their covalent radii plus 0.1 Å, and hollows of different stacking aren't told apart. Wavenumbers are with the slab held still, so by the reduced mass the stretch of a bond to one of its atoms is too low, by up to about half where that atom is much the lighter. The layer is held still too, so the stretch of a heavy atom's bond to one of its light atoms can be several times too low. The layer's copies are spectators, and whatever the equation names is added to them. Every structure has that same count, which stay whole on the slab but are arranged anew, and its energy is taken against the layer alone, as its own search arranged it, which needn't be the lowest way. What is added can squeeze the spectators into the rest of a small cell, which can cost more than on a wide face at this coverage. Only a metal atom that is added, bare or in a complex, may bond to spectators, and not if one of its ligands is their like. Any other bond to one counts as another species, and so as another step. Whether such a layer would form, or last at a process's temperature, isn't tested here.", "the_layer_alone_in_rev-vdW-DF2": {"copies_by_their_bonds": {"Cl to 3 Mo": 8, "Cl to 4 Mo": 1}}, "known_errors": ["Against 9 binding energies of H, O and small molecules on Ru, Rh and Ir, derived from measurements, the mean absolute error was 0.33 eV (29% of the mean size) in rev-vdW-DF2, 0.49 (43%) in r²SCAN+rVV10, 0.33 (29%) in optB88-vdW and 0.29 (25%) in RPBE. In rev-vdW-DF2, all of them were too strong. RPBE's error is mostly that of NH₃ and two alkanes, which it binds too weakly or not at all. In rev-vdW-DF2, 7 differences between them of over 0.2 eV (0.61 on average) were 25% off, and 100% had the right sign. So rev-vdW-DF2 missed our pass mark (0.2 eV and 25%, with differences under 50% off and 85% right in sign). Trends between faces are barely tested. No measured case had a halogen, a precursor or a large ligand, or was on Mo or a compound.", "That check is of clean faces. Among spectators only two values were checked, water's binding among O on Ru and CO's barrier to burning among O on Rh (with 0.44 of a layer, against the measured 0.5), and the mean absolute error was 0.18 eV (20% of the mean size) in rev-vdW-DF2, 0.33 (37%) in r²SCAN+rVV10, 0.18 (21%) in optB88-vdW and 0.27 (30%) in RPBE. These are too few for a pass.", "A lower arrangement may exist. A fragment that is no step's reactant has seldom had such a start.", "Of 161 random states and tops on covered faces, a search twice as long from another seed found one lower by over 0.1 eV for 29 (18%), by 1.12 eV at most, and only a higher one for 25. It found one for 1 of the 2 that had none.", "In 14 random cases with no spin in the narrower cells, VASP's r²SCAN+rVV10 gave the saddles' heights over their two ends within 0.008 eV of this program's on average (1.0% of their mean size), and 0.04 eV at worst."], "search": "The learned potential PET-MAD relaxed 72 starts, and then 32 changes to the lowest. Another learned potential relaxed the lowest again. DFT relaxed 5 of the proposed structures.", "reaction": "CH3CH2OH(g) → CH3CH2OH*", "its_energy_eV": {"covered": {"rev-vdW-DF2": -0.59, "r²SCAN+rVV10": -0.6, "optB88-vdW": -0.7, "RPBE": 0.4, "range": "1.10 eV, 192% of their mean size (0.11 eV without RPBE)", "signs": "differ, but only by RPBE's"}, "clean": {"rev-vdW-DF2": -0.92, "r²SCAN+rVV10": -1.08, "optB88-vdW": -0.96, "RPBE": -0.14}}, "rise_from_the_clean_face_eV": {"rev-vdW-DF2": 0.33, "r²SCAN+rVV10": 0.47, "optB88-vdW": 0.26, "RPBE": 0.54, "range": "0.28 eV, 70% of their mean size (0.21 eV without RPBE)", "signs": "agree"}, "in_rev-vdW-DF2": {"bonded": "O to 1 Mo", "bonded_on_the_clean_face": "O to 2 Mo", "bonds_to_the_slab_Å": {"O8–Mo(s)": [2.2]}, "own_bonds_Å": {"C1–H2": 1.1, "C1–H3": 1.1, "C1–H4": 1.1, "C1–C5": 1.51, "C5–H6": 1.1, "C5–H7": 1.09, "C5–O8": 1.46, "O8–H9": 1.0}, "bader_charge_e": 0.03, "bader_charges_e": {"C1": 0.02, "H2": 0.01, "H3": 0.02, "H4": 0.01, "C5": 0.44, "H6": 0.02, "H7": 0.04, "O8": -1.13, "H9": 0.58}, "work_function_eV": {"the_layer_alone": 4.59, "with_it": 4.26}, "wavenumbers_cm-1": "47 92 134 146 180 235 282 477 635 787 854 1000 1068 1118 1255 1327 1365 1386 1437 1442 1458 2950 2953 3016 3027 3038 3055", "to_the_nearest_spectators_Å": ["H9–Cl(l) 1.98", "H7–Cl(l) 2.53", "H6–Cl(l) 2.72"], "structure_Å": "C1 0.00 0.00 4.36; H2 0.24 0.56 5.28; H3 0.84 -0.67 4.14; H4 -0.89 -0.61 4.56; C5 -0.24 0.98 3.23; H6 -1.07 1.66 3.46; H7 0.66 1.58 3.02; O8 -0.56 0.28 2.00; H9 -1.15 -0.50 2.21; Mo(s) -0.45 0.46 -0.19; Cl(l) -2.29 -2.12 2.23; Cl(l) 2.73 2.10 1.67; Cl(l) -2.96 2.36 1.63"}, "run_times": ["a search for a fragment's layers with the learned potential PET-MAD (80 atoms): 1,005 s on 16 vCPUs (AMD EPYC).", "anneals by molecular dynamics, and relaxations with a learned potential, and not DFT (73 atoms): 76 s on one shared H100.", "relaxations with a learned potential, and not DFT, 2 runs (73 to 82 atoms): 2 s each on one shared H100.", "rev-vdW-DF2 relaxation of a slab in our DFT code, 10 runs (73 to 82 atoms): 45 to 367 s each on 16 vCPUs (AMD EPYC, Intel Xeon).", "rev-vdW-DF2 single point on a slab in our DFT code, with a search for lower electronic states, 4 runs (73 to 82 atoms): 20 to 1,029 s each on 16 vCPUs (AMD EPYC, Intel Xeon).", "a search for a fragment's poses with the learned potential PET-MAD (73 atoms): 307 s on 16 vCPUs (AMD EPYC).", "a search for a fragment's poses among spectators with the learned potential PET-MAD (82 atoms): 229 s on 16 vCPUs (Intel Xeon).", "r²SCAN+rVV10 single point on a slab in our DFT code, with a search for lower electronic states, 2 runs (73 to 82 atoms): 122 to 328 s each on 16 vCPUs (AMD EPYC, Intel Xeon).", "optB88-vdW single point on a slab in our DFT code, with a search for lower electronic states, 2 runs (73 to 82 atoms): 48 to 242 s each on 16 vCPUs (AMD EPYC, Intel Xeon).", "RPBE single point on a slab in our DFT code, with a search for lower electronic states, 2 runs (73 to 82 atoms): 36 to 72 s each on 16 vCPUs (AMD EPYC, Intel Xeon).", "rev-vdW-DF2 force constants of an adsorbate by finite differences in our DFT code, 2 runs (82 atoms): 538 to 1,631 s each on 16 vCPUs (Intel Xeon)."]}